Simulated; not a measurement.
{"formula": "BaMg6Zn3", "space_group": "P2_1/m", "property": "relaxed structure and formation energy", "method": {"name": "r²SCAN", "program": "dft", "known_error": "On alloys and other crystals with few anions or none in our tests, it missed measured formation enthalpies by 0.05 eV per atom and volumes by 1.5% on average. Its competing phases and elements may have used any of our builds. Put on one zero, their energies agreed within 0.13 meV per atom in nine of ten, but about one magnetic run in fifty ended in another state."}, "notes": ["A learned potential took the relaxation's first steps, and DFT finished it. No distortion of lower symmetry was looked for, except any that an order of spins or orbitals brings, so the crystal may be unstable against one.", "The hull is built from a list of measured and predicted phases of these elements, in the same method. Most of those were relaxed by a learned potential and then loosely by DFT, which in a few left the potential's cell as it was.", "The states at the Fermi level are averaged over about 0.1 eV.", "A label such as Mg1 counts that element's sites, in the structure's order.", "The formation energy is relative to bcc Ba, hcp Mg and hcp Zn.", "Our list of phases has no other structure of this formula, so none was compared."], "structure": {"cell": {"a": 8.423, "b": 4.616, "c": 12.085, "beta": 99.87}, "sites": [["Ba", "2e", 0.0608, 0.25, 0.2357], ["Mg", "2e", 0.1083, 0.25, 0.5664], ["Mg", "2e", 0.3349, 0.25, 0.864], ["Mg", "2e", 0.4, 0.25, 0.4678], ["Mg", "2e", 0.5914, 0.25, 0.7187], ["Mg", "2e", 0.6589, 0.25, 0.3211], ["Mg", "2e", 0.7236, 0.25, 0.9772], ["Zn", "2e", 0.0663, 0.25, 0.9687], ["Zn", "2e", 0.441, 0.25, 0.1214], ["Zn", "2e", 0.7809, 0.25, 0.5486]], "relaxed_in": "r²SCAN", "before_relaxation": {"source": "a calculated one from the Alexandria database", "space_group": "P2_1/m", "cell": {"a": 8.464, "b": 4.631, "c": 12.259, "beta": 100.3}, "sites": [["Ba", "2e", 0.056, 0.25, 0.2366], ["Mg", "2e", 0.11, 0.25, 0.567], ["Mg", "2e", 0.3305, 0.25, 0.8584], ["Mg", "2e", 0.3987, 0.25, 0.4656], ["Mg", "2e", 0.5953, 0.25, 0.7209], ["Mg", "2e", 0.6591, 0.25, 0.3233], ["Mg", "2e", 0.7221, 0.25, 0.9785], ["Zn", "2e", 0.0668, 0.25, 0.9671], ["Zn", "2e", 0.4424, 0.25, 0.1225], ["Zn", "2e", 0.7809, 0.25, 0.5499]]}}, "values": {"formation_energy_eV_per_atom": -0.091, "energy_above_hull_meV_per_atom": 51, "cohesive_energy_eV_per_atom": 1.76, "band_gap_eV": 0.0, "states_at_fermi_level_per_eV_per_atom": 0.44, "unenhanced_sommerfeld_coefficient_mJ_per_K2_per_mol_of_atoms": 1.04, "density_g_per_cm3": 3.44, "volume_Å3_per_atom": 23.14, "magnetic_order": "none", "dimensions_of_bonding": 3, "is_polar": false, "nearest_neighbours_Å": {"Mg–Zn": 2.73, "Zn–Zn": 2.73, "Ba–Zn": 3.24}, "neighbours": {"Ba": "6 Zn at 3.24 to 3.70 Å and 12 Mg at 3.64 to 4.10 Å", "Mg1": "3 Zn (1 at 2.73 and 2 at 2.93 Å), 5 Mg (1 at 2.91, 2 at 3.18 and 2 at 3.20 Å) and 3 Ba (2 at 3.77 and 1 at 3.95 Å) [1 more Mg at 3.77 Å]", "Mg2": "4 Zn (1 at 2.78, 2 at 2.97 and 1 at 3.09 Å), 6 Mg at 3.01 to 3.33 Å and 2 Ba at 4.06 Å [1 more Mg at 3.77 Å]", "Mg3": "3 Zn (2 at 2.75 and 1 at 3.19 Å), 9 Mg at 2.88 to 3.54 Å and 1 Ba at 3.64 Å", "Mg4": "3 Zn (1 at 2.81 and 2 at 3.05 Å), 7 Mg at 3.01 to 3.24 Å and 2 Ba at 3.70 Å", "Mg5": "2 Zn at 2.76 and 2.77 Å, 9 Mg at 3.04 to 3.54 Å and 1 Ba at 3.70 Å [distorted cuboctahedron]", "Mg6": "6 Zn (2 at 2.85, 3 at 2.91 and 1 at 3.18 Å), 4 Mg (2 at 3.10, 1 at 3.13 and 1 at 3.33 Å) and 1 Ba at 3.85 Å", "Zn1": "2 Zn at 2.73 Å, 4 Mg (1 at 2.78 and 3 at 2.91 Å) and 3 Ba (1 at 3.24 and 2 at 3.42 Å) [1 more Zn at 3.37 Å]", "Zn2": "9 Mg at 2.77 to 3.18 Å, 1 Zn at 3.37 Å and 1 Ba at 3.70 Å", "Zn3": "8 Mg at 2.73 to 3.19 Å and 2 Ba at 3.56 Å"}, "lowest_mixture_of_other_formulas": [{"formula": "BaMg9Zn2", "space_group": "I4_1/amd", "share_of_atoms": 0.8, "formation_energy_eV_per_atom": -0.113, "structure_is_from": "Alexandria"}, {"formula": "BaZn5", "space_group": "Cmcm", "share_of_atoms": 0.2, "formation_energy_eV_per_atom": -0.26, "structure_is_from": "the Materials Project"}], "energy_above_that_mixture_meV_per_atom": 51}, "notes_on_the_results": {"notes": ["No lower state came from starting with parallel spins."]}, "run_times": {"relaxation_and_ground_state": ["The learned potential PET-MAD, first guess at the structure, which DFT may not use (20 atoms): 9 s on 4 vCPUs (Intel Xeon).", "r²SCAN single point (20 atoms, 24 k-points, spin-polarised): 40 s on 4 vCPUs (AMD EPYC).", "r²SCAN single point, 4 runs (20 atoms): from 9 s (80 k-points, light settings) to 18 s (80 k-points, spin-polarised, light settings) on 16 vCPUs (AMD EPYC), summing to 62 s.", "r²SCAN relaxation (20 atoms, 80 k-points, 6 steps): 22 s on 16 vCPUs (AMD EPYC).", "r²SCAN single point with band energies (20 atoms, 100 k-points, bands at 155 k-points): 25 s on 16 vCPUs (AMD EPYC).", "Together these used 32 vCPU-minutes."]}}